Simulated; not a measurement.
{"series": "MoCp(CO)2(NO)* + O* → Mo(CO)2(NO)* + cyclo[CH(O)CHCHCHCH]* (Cp is cyclopentadienyl, C5H5) on Mo(110)", "what_changes": "the layer that covers the face", "about": "These values are gathered from the members' own records, and the series may have further members that aren't given here. A pair of members is compared in the methods that have both. The methods disagree on it if two put it in opposite orders, each by more than any stated margin, and it's otherwise too close to tell if one is within that margin. Signs are counted likewise. A percentage is null where the mean size is within the margin. Agreement between methods doesn't show that they're right.", "quantities": [{"quantity": "the top above the reactants, in eV", "methods_and_checks": ["Plane-wave PAW DFT. rev-vdW-DF2 made the structures and vibrations, from starts that learned potentials proposed, and r²SCAN+rVV10, optB88-vdW and RPBE are single points on those structures. optB88-vdW is close kin to rev-vdW-DF2, so their agreement shows little. RPBE has no dispersion, so it binds large fragments too weakly, to the slab and to each other. A star marks what is adsorbed. Energies are electronic, with no zero-point energy unless they say so. PET-MAD ran with D3 dispersion. A covered cell keeps its whole layer, and no barrier to getting through that is counted. Against 15 barriers of small molecules on Ru, Rh, Ir and NiAl, derived from measurements (three are those of functionals that match molecular beams, one of them RPBE), the mean absolute error was 0.41 eV (46% of the mean size) in rev-vdW-DF2, 0.50 (55%) in r²SCAN+rVV10, 0.35 (39%) in optB88-vdW and 0.16 (18%) in RPBE. On average rev-vdW-DF2 put the 7 from the gas 0.56 eV (77%) too low, the 5 splittings on the surface 0.29 eV (31%) too low and the 3 recombinations 0.28 eV (22%) too high. In rev-vdW-DF2, 29 differences between them of over 0.2 eV (0.87 on average) were 58% off, and 86% had the right sign. So rev-vdW-DF2 missed our pass mark (0.2 eV and 25%, with differences under 50% off and 85% right in sign). RPBE met it. Trends between faces are barely tested. No measured case had a halogen, a precursor or a large ligand, or was on Mo or a silicide. That check is of clean faces. Among spectators only two values were checked, water's binding among O on Ru and CO's barrier to burning among O on Rh (with 0.44 of a layer, against the measured 0.5), and the mean absolute error was 0.18 eV (20% of the mean size) in rev-vdW-DF2, 0.33 (37%) in r²SCAN+rVV10, 0.18 (21%) in optB88-vdW and 0.27 (30%) in RPBE. These are too few for a pass."], "members": [{"member": "O*, 8 in the cell, or 4.6 a nm²", "note": "On the lowest proposed path DFT couldn't converge this step's saddle, so the barrier is only an estimate, which may be too high or too low. Its own record lists doubts.", "rev-vdW-DF2": 4.58, "r²SCAN+rVV10": 4.79, "optB88-vdW": 4.48, "RPBE": 4.79}, {"member": "O*, 20 in the cell, or 11.4 a nm²", "note": "On the lowest proposed path DFT couldn't converge this step's saddle, so the barrier is only an estimate, which may be too high or too low. Its own record lists doubts. ", "rev-vdW-DF2": 4.19, "r²SCAN+rVV10": 4.45, "optB88-vdW": 3.96, "RPBE": 3.83}], "agreement": {"margin": 0.05, "all methods but RPBE": {"on_each_member's_sign": {"agree": 2, "disagree": 0}, "on_each_pair's_order": {"agree": 1, "disagree": 0}}, "all methods": {"on_each_member's_sign": {"agree": 2, "disagree": 0}, "on_each_pair's_order": {"agree": 1, "disagree": 0}}, "r²SCAN+rVV10 against rev-vdW-DF2": {"on_each_member's_sign": {"agree": 2, "disagree": 0}, "on_each_pair's_order": {"agree": 1, "disagree": 0}, "mean_difference": 0.235, "mean_absolute_difference_as_percent_of_the_mean_size": 5.4, "mean_absolute_difference_in_changes_between_members_as_percent_of_their_mean_size": 12.8}, "optB88-vdW against rev-vdW-DF2": {"on_each_member's_sign": {"agree": 2, "disagree": 0}, "on_each_pair's_order": {"agree": 1, "disagree": 0}, "mean_difference": -0.165, "mean_absolute_difference_as_percent_of_the_mean_size": 3.8, "mean_absolute_difference_in_changes_between_members_as_percent_of_their_mean_size": 33.3}, "RPBE against rev-vdW-DF2": {"on_each_member's_sign": {"agree": 2, "disagree": 0}, "on_each_pair's_order": {"agree": 1, "disagree": 0}, "mean_difference": -0.075, "mean_absolute_difference_as_percent_of_the_mean_size": 6.5, "mean_absolute_difference_in_changes_between_members_as_percent_of_their_mean_size": 146.2}}}]}